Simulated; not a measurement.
{"formula": "LaNi2Al9", "space_group": "P6/mmm", "property": "orbital make-up of the electronic states", "method": {"name": "r²SCAN, with Löwdin's projections of the states", "program": "our DFT code", "known_error": "In our tests on 61 crystals, our DFT code and VASP agreed within 0.05 eV on a centre and 1 point on a share nine times in ten, but another choice of orbitals often changes a share by 10 to 60% of itself, and typically moves a centre by 0.1 eV, or by 0.3 for an early metal's d and 0.7 for a metal's p."}, "notes": ["Our DFT code projects the states on free atoms' orbitals, made orthogonal by Löwdin's method, and our own script averages over energy, so counts and shares are approximate.", "A shell's centre is the mean energy of the middle 80% of its filled states, over all its element's atoms, and its marks are the means around their 10% and 90% points. Its count includes its share of the bonds, so a formally empty shell has one too.", "Energies are from the Fermi level, and states are counted down to −12 eV, or −17 for La 5d and Al 3p. A shell may have gaps between its marks, so its centre is a mean and needn't be a level. Weight in a distant band can pull a mark far out, and the centre too.", "Densities of states are of both spins, and are converged to about 5%, except beside narrow peaks and in dips. Those at the Fermi level are averaged over about 0.1 eV, so beside a steep edge they take in its tail.", "The rest of the states lies in shells that aren't named, such as most elements' outer s, or in no orbital, as between the atoms. Most metals' empty p shells aren't projected on, so their neighbours' counts and shares take in part of that weight.", "The d shell of La is wide enough to take in part of the neighbours' states, so its weight in the filled states and at the Fermi level can be too high.", "The f shell of La is empty in the free atom, so its count is mixed in from other states, and its weight in the filled states and at the Fermi level depends much on the projection."], "structure": {"cell": {"a": 7.845, "c": 3.868}, "sites": [["La", "1a", 0, 0, 0], ["Ni", "2c", "1/3", "2/3", 0], ["Al", "3f", 0.5, 0, 0], ["Al", "6m", 0.2118, 0.4236, 0.5]], "relaxed_in": "r²SCAN", "starting_structure": "a calculated one from the Alexandria database"}, "values": {"filled_shells": {"La 5d": {"electrons_per_atom": 2.2, "centre_eV": -2.3, "lower_mark_eV": -5.8, "upper_mark_eV": -0.2}, "La 4f": {"electrons_per_atom": 0.2, "centre_eV": -1.42, "lower_mark_eV": -3.7, "upper_mark_eV": -0.1}, "Ni 3d": {"electrons_per_atom": 8.9, "centre_eV": -3.37, "lower_mark_eV": -4.6, "upper_mark_eV": -2.0}, "Al 3p": {"electrons_per_atom": 2.2, "centre_eV": -4.21, "lower_mark_eV": -8.5, "upper_mark_eV": -1.3}}, "states_at_the_fermi_level_per_eV_per_atom": 0.43, "mean_states_per_eV_per_atom_in_ranges_from_the_fermi_level": {"−1.5 to 0 eV": 0.27, "−0.3 to 0 eV": 0.41, "0 to 0.3 eV": 0.48, "0 to 1.5 eV": 0.55}, "shares_at_the_fermi_level_percent": {"Al 3p": 33, "La 5d": 24, "Ni 3d": 13, "La 4f": 4, "the rest": 26}, "states_at_the_fermi_level_per_eV_per_atom_of_its_element": {"La 5d": 1.24, "La 4f": 0.19, "Ni 3d": 0.35, "Al 3p": 0.19}}, "ground_state": {"method": "r²SCAN", "program": "our DFT code", "energy_above_hull_meV_per_atom": 38, "magnetic_order": "none"}, "notes_on_the_results": {"notes": ["Within 1.5 eV of the Fermi level the density of states, per eV and atom and averaged over about 0.1 eV, is highest (1.19) at the upper end of that range. Within 1.5 eV of the Fermi level it is lowest (0.14) at −0.80 eV.", "The remaining notes are on the crystal's structure and ground state.", "Another structure of this formula, one from Alexandria in space group I4_1/amd, lies 8 meV per atom below the crystal."]}, "run_times": {"this_property": ["Our DFT code, r²SCAN single point with density of states (12 atoms, 324 k-points, 1,700-point k-mesh for the density of states): 11 s on 16 vCPUs (AMD EPYC)."]}}